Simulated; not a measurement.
{"material": "amorphous GaYO₃ on 4H-SiC", "family": "amorphous insulators on GaN and silicon carbide", "design": {"channel": "4H-SiC", "host": "Y", "guest": "Ga", "share": 0.5, "nitrogen": 0}, "what": "one periodic stack of amorphous GaYO₃ and 4H-SiC(0001), with two interfaces", "formula": "Ga20Y20C120H24O72Si120", "method": "Quenched from the melt with the learned potential PET-MAD, and partly relaxed in r²SCAN with the channel's inner planes held. The barriers use this stack's line-up, HSE06 edges for the channel, and dielectric-dependent PBE0 edges for the vibrating glass. The channel is two mirrored halves, whose backs are capped with hydrogen and face each other across a gap.", "check_against_measurements": {"summary": "Barriers for holes were compared with 18 photoemission values from three groups, mostly of simple oxides on GaN. A change of insulator within one group's values was 0.63 eV off, against 1.03 eV for predicting no change, but among the metal oxides alone it was hardly better than predicting no change. Barriers for electrons failed the same check (1.6 eV off, no better than no change), and oxynitrides, the interface's own dipole and the other properties are unchecked.", "properties": {"barrier for holes": {"bar": "missed, with an error in a change of 0.63 eV, where 0.5 was allowed and predicting no change gives 1.03", "least_change_taken_as_resolved": "0.65 eV"}}, "failed": {"barrier for electrons": "an error in a change of 1.63 eV, against a bar of 0.50 and 1.60 for predicting no change"}}, "known_limit": "Against 12 measured cases on GaN and SiC, ten of this method's conduction edges were within about 0.8 eV, as often high as low. MgO's was about 3 eV too low, and that of an oxide of Al and Ti 1.5 eV too high. So a change in the barrier for electrons between insulators was no better than predicting none.", "caveats": ["By our own rule, a cell is partly crystallised if its cations' strongest Bragg peak is over half a perfect crystal's. Glassy ones have 0.15 to 0.4 of it, and some lie between.", "The hybrid's gaps of these glasses can miss those of real films by about 2 eV either way. Silica's is 9.9 eV against a measured 8.9 (Afanas'ev and Stesmans, 2000), and MgO's barriers on GaN are 2.3 eV for holes and 0.1 for electrons, against a measured 1.2 and 2.8 (Supardan and colleagues, 2019)."], "quench_ps": 14.1, "partly_crystallised": false, "strongest_bragg_peak_of_the_cations": 0.307, "barriers_ev": {"electrons": -0.25, "holes": 2.537}, "r2scan_gap_at_one_k_point_ev": 2.444, "largest_force_left_ev_angstrom": 0.101, "structure_from_learned_potential": {"lattice_angstrom": [[9.228, 5.328, 0.0], [-9.228, 5.328, 0.0], [0.0, 0.0, 44.506]], "sites_fractional": [["Si", 0.0018, 0.5047, 0.6161], ["Si", 0.1653, 0.8336, 0.6163], ["Si", 0.0021, 0.0049, 0.6158], ["Si", 0.1656, 0.3402, 0.6147], ["Si", 0.334, 0.6705, 0.6152], ["Si", 0.335, 0.1646, 0.6157], ["Si", 0.4995, 0.5028, 0.6153], ["Si", 0.673, 0.8367, 0.6154], ["Si", 0.5006, 0.001, 0.6166], ["Si", 0.6633, 0.3364, 0.617], ["Si", 0.8302, 0.6645, 0.6154], ["Si", 0.8372, 0.1742, 0.6166], ["C", 0.1663, 0.6694, 0.6015], ["C", 0.3332, 0.9983, 0.6019], ["C", 0.1699, 0.1716, 0.6022], ["C", 0.3336, 0.5038, 0.6014], ["C", 0.5029, 0.8364, 0.602], ["C", 0.4989, 0.334, 0.6017], ["C", 0.6666, 0.6676, 0.6008], ["C", 0.8371, 0.007, 0.6018], ["C", 0.6666, 0.1694, 0.6032], ["C", 0.8324, 0.4985, 0.6022], ["C", 0.9998, 0.8352, 0.6022], ["C", 0.9997, 0.3381, 0.6011], ["Si", 0.1663, 0.6671, 0.5592], ["Si", 0.3332, 0.9993, 0.5593], ["Si", 0.1673, 0.1676, 0.5594], ["Si", 0.3335, 0.5008, 0.5591], ["Si", 0.5005, 0.834, 0.5594], ["Si", 0.5, 0.3334, 0.5593], ["Si", 0.6666, 0.6668, 0.559], ["Si", 0.8341, 0.0015, 0.5594], ["Si", 0.6666, 0.1672, 0.5598], ["Si", 0.8329, 0.4992, 0.5595], ["Si", 0.9999, 0.8336, 0.5595], ["Si", 0.9996, 0.3341, 0.559], ["C", 0.1667, 0.5, 0.5452], ["C", 0.3333, 0.8333, 0.5452], ["C", 0.1667, 1.0, 0.5452], ["C", 0.3333, 0.3333, 0.5452], ["C", 0.5, 0.6667, 0.5452], ["C", 0.5, 0.1667, 0.5452], ["C", 0.6667, 0.5, 0.5452], ["C", 0.8333, 0.8333, 0.5452], ["C", 0.6667, 1.0, 0.5452], ["C", 0.8333, 0.3333, 0.5452], ["C", 0.0, 0.6667, 0.5452], ["C", 0.0, 0.1667, 0.5452], ["Si", 0.1667, 0.5, 0.5026], ["Si", 0.3333, 0.8333, 0.5026], ["Si", 0.1667, 1.0, 0.5026], ["Si", 0.3333, 0.3333, 0.5026], ["Si", 0.5, 0.6667, 0.5026], ["Si", 0.5, 0.1667, 0.5026], ["Si", 0.6667, 0.5, 0.5026], ["Si", 0.8333, 0.8333, 0.5026], ["Si", 0.6667, 1.0, 0.5026], ["Si", 0.8333, 0.3333, 0.5026], ["Si", 0.0, 0.6667, 0.5026], ["Si", 0.0, 0.1667, 0.5026], ["C", 0.1667, 0.6667, 0.4884], ["C", 0.3333, 0.0, 0.4884], ["C", 0.1667, 0.1667, 0.4884], ["C", 0.3333, 0.5, 0.4884], ["C", 0.5, 0.8333, 0.4884], ["C", 0.5, 0.3333, 0.4884], ["C", 0.6667, 0.6667, 0.4884], ["C", 0.8333, 0.0, 0.4884], ["C", 0.6667, 0.1667, 0.4884], ["C", 0.8333, 0.5, 0.4884], ["C", 0.0, 0.8333, 0.4884], ["C", 0.0, 0.3333, 0.4884], ["Si", 0.1667, 0.6667, 0.446], ["Si", 0.3333, 0.0, 0.446], ["Si", 0.1667, 0.1667, 0.446], ["Si", 0.3333, 0.5, 0.446], ["Si", 0.5, 0.8333, 0.446], ["Si", 0.5, 0.3333, 0.446], ["Si", 0.6667, 0.6667, 0.446], ["Si", 0.8333, 0.0, 0.446], ["Si", 0.6667, 0.1667, 0.446], ["Si", 0.8333, 0.5, 0.446], ["Si", 0.0, 0.8333, 0.446], ["Si", 0.0, 0.3333, 0.446], ["C", 1.0, 0.5, 0.432], ["C", 0.1667, 0.8333, 0.432], ["C", 0.0, 0.0, 0.432], ["C", 0.1667, 0.3333, 0.432], ["C", 0.3333, 0.6667, 0.432], ["C", 0.3333, 0.1667, 0.432], ["C", 0.5, 0.5, 0.432], ["C", 0.6667, 0.8333, 0.432], ["C", 0.5, 1.0, 0.432], ["C", 0.6667, 0.3333, 0.432], ["C", 0.8333, 0.6667, 0.432], ["C", 0.8333, 0.1667, 0.432], ["Si", 1.0, 0.5, 0.3895], ["Si", 0.1667, 0.8333, 0.3895], ["Si", 0.0, 0.0, 0.3895], ["Si", 0.1667, 0.3333, 0.3895], ["Si", 0.3333, 0.6667, 0.3895], ["Si", 0.3333, 0.1667, 0.3895], ["Si", 0.5, 0.5, 0.3895], ["Si", 0.6667, 0.8333, 0.3895], ["Si", 0.5, 1.0, 0.3895], ["Si", 0.6667, 0.3333, 0.3895], ["Si", 0.8333, 0.6667, 0.3895], ["Si", 0.8333, 0.1667, 0.3895], ["C", 0.1667, 0.6667, 0.3753], ["C", 0.3333, 0.0, 0.3753], ["C", 0.1667, 0.1667, 0.3753], ["C", 0.3333, 0.5, 0.3753], ["C", 0.5, 0.8333, 0.3753], ["C", 0.5, 0.3333, 0.3753], ["C", 0.6667, 0.6667, 0.3753], ["C", 0.8333, 0.0, 0.3753], ["C", 0.6667, 0.1667, 0.3753], ["C", 0.8333, 0.5, 0.3753], ["C", 0.0, 0.8333, 0.3753], ["C", 0.0, 0.3333, 0.3753], ["H", 0.1667, 0.6667, 0.3512], ["H", 0.3333, 0.0, 0.3512], ["H", 0.1667, 0.1667, 0.3512], ["H", 0.3333, 0.5, 0.3512], ["H", 0.5, 0.8333, 0.3512], ["H", 0.5, 0.3333, 0.3512], ["H", 0.6667, 0.6667, 0.3512], ["H", 0.8333, 0.0, 0.3512], ["H", 0.6667, 0.1667, 0.3512], ["H", 0.8333, 0.5, 0.3512], ["H", 0.0, 0.8333, 0.3512], ["H", 0.0, 0.3333, 0.3512], ["Si", 0.0018, 0.5028, 0.0012], ["Si", 0.1641, 0.8359, 0.0011], ["Si", 0.998, 0.0027, 0.9993], ["Si", 0.1666, 0.3356, 0.9986], ["Si", 0.3363, 0.667, 0.0009], ["Si", 0.3333, 0.1676, 0.9981], ["Si", 0.5049, 0.4995, 0.9984], ["Si", 0.6657, 0.8362, 0.999], ["Si", 0.497, 0.9979, 0.0013], ["Si", 0.6686, 0.3321, 0.0001], ["Si", 0.8357, 0.6678, 0.9983], ["Si", 0.8327, 0.169, 0.9999], ["C", 0.1687, 0.6693, 0.014], ["C", 0.3316, 0.0011, 0.0141], ["C", 0.1673, 0.1691, 0.0132], ["C", 0.3365, 0.5002, 0.0131], ["C", 0.4996, 0.8331, 0.015], ["C", 0.5015, 0.3327, 0.0131], ["C", 0.6687, 0.6688, 0.0127], ["C", 0.8319, 0.0022, 0.0136], ["C", 0.6651, 0.1653, 0.0144], ["C", 0.8339, 0.5008, 0.0141], ["C", 0.9986, 0.8349, 0.0139], ["C", 0.0001, 0.335, 0.014], ["Si", 0.1671, 0.6672, 0.0568], ["Si", 0.3328, 0.0005, 0.0566], ["Si", 0.1669, 0.1673, 0.0558], ["Si", 0.3342, 0.4998, 0.0561], ["Si", 0.5001, 0.8331, 0.0569], ["Si", 0.5, 0.3332, 0.056], ["Si", 0.6671, 0.6671, 0.0557], ["Si", 0.833, 0.0004, 0.0562], ["Si", 0.6664, 0.1664, 0.0567], ["Si", 0.8331, 0.5002, 0.0565], ["Si", 0.9995, 0.8336, 0.0564], ["Si", 0.9999, 0.3332, 0.0565], ["C", 0.1667, 0.5, 0.0706], ["C", 0.3333, 0.8333, 0.0706], ["C", 0.1667, 1.0, 0.0706], ["C", 0.3333, 0.3333, 0.0706], ["C", 0.5, 0.6667, 0.0706], ["C", 0.5, 0.1667, 0.0706], ["C", 0.6667, 0.5, 0.0706], ["C", 0.8333, 0.8333, 0.0706], ["C", 0.6667, 1.0, 0.0706], ["C", 0.8333, 0.3333, 0.0706], ["C", 0.0, 0.6667, 0.0706], ["C", 0.0, 0.1667, 0.0706], ["Si", 0.1667, 0.5, 0.1131], ["Si", 0.3333, 0.8333, 0.1131], ["Si", 0.1667, 1.0, 0.1131], ["Si", 0.3333, 0.3333, 0.1131], ["Si", 0.5, 0.6667, 0.1131], ["Si", 0.5, 0.1667, 0.1131], ["Si", 0.6667, 0.5, 0.1131], ["Si", 0.8333, 0.8333, 0.1131], ["Si", 0.6667, 1.0, 0.1131], ["Si", 0.8333, 0.3333, 0.1131], ["Si", 0.0, 0.6667, 0.1131], ["Si", 0.0, 0.1667, 0.1131], ["C", 0.1667, 0.6667, 0.1273], ["C", 0.3333, 0.0, 0.1273], ["C", 0.1667, 0.1667, 0.1273], ["C", 0.3333, 0.5, 0.1273], ["C", 0.5, 0.8333, 0.1273], ["C", 0.5, 0.3333, 0.1273], ["C", 0.6667, 0.6667, 0.1273], ["C", 0.8333, 0.0, 0.1273], ["C", 0.6667, 0.1667, 0.1273], ["C", 0.8333, 0.5, 0.1273], ["C", 0.0, 0.8333, 0.1273], ["C", 0.0, 0.3333, 0.1273], ["Si", 0.1667, 0.6667, 0.1697], ["Si", 0.3333, 0.0, 0.1697], ["Si", 0.1667, 0.1667, 0.1697], ["Si", 0.3333, 0.5, 0.1697], ["Si", 0.5, 0.8333, 0.1697], ["Si", 0.5, 0.3333, 0.1697], ["Si", 0.6667, 0.6667, 0.1697], ["Si", 0.8333, 0.0, 0.1697], ["Si", 0.6667, 0.1667, 0.1697], ["Si", 0.8333, 0.5, 0.1697], ["Si", 0.0, 0.8333, 0.1697], ["Si", 0.0, 0.3333, 0.1697], ["C", 1.0, 0.5, 0.1837], ["C", 0.1667, 0.8333, 0.1837], ["C", 0.0, 0.0, 0.1837], ["C", 0.1667, 0.3333, 0.1837], ["C", 0.3333, 0.6667, 0.1837], ["C", 0.3333, 0.1667, 0.1837], ["C", 0.5, 0.5, 0.1837], ["C", 0.6667, 0.8333, 0.1837], ["C", 0.5, 1.0, 0.1837], ["C", 0.6667, 0.3333, 0.1837], ["C", 0.8333, 0.6667, 0.1837], ["C", 0.8333, 0.1667, 0.1837], ["Si", 1.0, 0.5, 0.2263], ["Si", 0.1667, 0.8333, 0.2263], ["Si", 0.0, 0.0, 0.2263], ["Si", 0.1667, 0.3333, 0.2263], ["Si", 0.3333, 0.6667, 0.2263], ["Si", 0.3333, 0.1667, 0.2263], ["Si", 0.5, 0.5, 0.2263], ["Si", 0.6667, 0.8333, 0.2263], ["Si", 0.5, 1.0, 0.2263], ["Si", 0.6667, 0.3333, 0.2263], ["Si", 0.8333, 0.6667, 0.2263], ["Si", 0.8333, 0.1667, 0.2263], ["C", 0.1667, 0.6667, 0.2405], ["C", 0.3333, 0.0, 0.2405], ["C", 0.1667, 0.1667, 0.2405], ["C", 0.3333, 0.5, 0.2405], ["C", 0.5, 0.8333, 0.2405], ["C", 0.5, 0.3333, 0.2405], ["C", 0.6667, 0.6667, 0.2405], ["C", 0.8333, 0.0, 0.2405], ["C", 0.6667, 0.1667, 0.2405], ["C", 0.8333, 0.5, 0.2405], ["C", 0.0, 0.8333, 0.2405], ["C", 0.0, 0.3333, 0.2405], ["H", 0.1667, 0.6667, 0.2645], ["H", 0.3333, 0.0, 0.2645], ["H", 0.1667, 0.1667, 0.2645], ["H", 0.3333, 0.5, 0.2645], ["H", 0.5, 0.8333, 0.2645], ["H", 0.5, 0.3333, 0.2645], ["H", 0.6667, 0.6667, 0.2645], ["H", 0.8333, 0.0, 0.2645], ["H", 0.6667, 0.1667, 0.2645], ["H", 0.8333, 0.5, 0.2645], ["H", 0.0, 0.8333, 0.2645], ["H", 0.0, 0.3333, 0.2645], ["O", 0.1627, 0.3439, 0.9624], ["O", 0.4414, 0.8301, 0.7635], ["Y", 0.6515, 0.7454, 0.8646], ["Ga", 0.5541, 0.4164, 0.6788], ["O", 0.4407, 0.105, 0.8274], ["O", 0.1472, 0.5144, 0.7045], ["Y", 0.6781, 0.1851, 0.6862], ["Y", 0.311, 0.5987, 0.7467], ["Y", 0.1489, 0.0428, 0.9316], ["Ga", 0.3311, 0.9978, 0.681], ["Ga", 0.2896, 0.3261, 0.8835], ["O", 0.072, 0.0829, 0.8181], ["Y", 0.9402, 0.8622, 0.7992], ["O", 0.6068, 0.1314, 0.7737], ["O", 0.408, 0.252, 0.8956], ["O", 0.6518, 0.8423, 0.9626], ["O", 0.6812, 0.3282, 0.963], ["O", 0.6093, 0.5815, 0.8975], ["O", 0.1611, 0.8333, 0.9628], ["O", 0.9933, 0.0025, 0.9631], ["O", 0.638, 0.8591, 0.9021], ["Ga", 0.3145, 0.8215, 0.9462], ["O", 0.3349, 0.1482, 0.6527], ["O", 0.311, 0.9942, 0.76], ["Ga", 0.2839, 0.7548, 0.8851], ["Ga", 0.5511, 0.7686, 0.7938], ["Ga", 0.5789, 0.2405, 0.8028], ["O", 0.1707, 0.6496, 0.918], ["O", 0.7549, 0.907, 0.7831], ["O", 0.6633, 0.2018, 0.8975], ["O", 0.0447, 0.5001, 0.7623], ["O", 0.0262, 0.9669, 0.7558], ["O", 0.5187, 0.4987, 0.9615], ["Ga", 0.0291, 0.3383, 0.7407], ["Y", 0.4494, 0.0938, 0.8757], ["Ga", 0.1377, 0.8971, 0.7388], ["O", 0.4931, 0.4997, 0.6516], ["O", 0.3322, 0.6804, 0.6518], ["O", 0.2274, 0.8538, 0.859], ["Y", 0.1277, 0.2956, 0.8038], ["Y", 0.1879, 0.2031, 0.6799], ["Ga", 0.0209, 0.7753, 0.8684], ["O", 0.338, 0.6265, 0.8009], ["O", 0.6875, 0.8426, 0.6512], ["O", 0.9334, 0.5904, 0.8548], ["O", 0.6257, 0.6598, 0.8187], ["O", 0.7577, 0.3181, 0.822], ["O", 0.8247, 0.6521, 0.6514], ["Y", 0.9682, 0.5454, 0.8078], ["Y", 0.8778, 0.3617, 0.8717], ["O", 0.4995, 0.0045, 0.6543], ["O", 0.5067, 0.3438, 0.7833], ["Y", 0.351, 0.2235, 0.7453], ["O", 0.1509, 0.3457, 0.6514], ["O", 0.884, 0.152, 0.8493], ["O", 0.9069, 0.8597, 0.8546], ["O", 0.8477, 0.2008, 0.6536], ["Y", 0.6002, 0.4052, 0.9246], ["Y", 0.8761, 0.5265, 0.7346], ["O", 0.9293, 0.2038, 0.7724], ["Ga", 0.1858, 0.6713, 0.678], ["O", 0.0061, 0.5085, 0.9636], ["O", 0.5545, 0.9002, 0.823], ["O", 0.6456, 0.0028, 0.7165], ["Y", 0.7504, 0.0955, 0.8078], ["Y", 0.3354, 0.8866, 0.8051], ["Ga", 0.4941, 0.0032, 0.7421], ["O", 0.8451, 0.6626, 0.9618], ["O", 0.6473, 0.3362, 0.6547], ["O", 0.3038, 0.4676, 0.9093], ["Y", 0.6568, 0.0242, 0.9299], ["Y", 0.5136, 0.6589, 0.9309], ["O", 0.8667, 0.3426, 0.7107], ["O", 0.4838, 0.9817, 0.9644], ["O", 0.3228, 0.8328, 0.7012], ["O", 0.0404, 0.8197, 0.9088], ["Ga", 0.1528, 0.4562, 0.9318], ["O", 0.1837, 0.0162, 0.704], ["O", 0.3323, 0.1618, 0.9616], ["O", 0.1656, 0.8293, 0.6543], ["O", 0.3898, 0.6861, 0.867], ["O", 0.0257, 0.7304, 0.7169], ["O", 0.3382, 0.6714, 0.963], ["O", 0.2207, 0.3549, 0.7575], ["O", 0.0829, 0.4514, 0.8337], ["Ga", 0.6213, 0.643, 0.7239], ["O", 0.1208, 0.1413, 0.8884], ["O", 0.4768, 0.1288, 0.712], ["O", 0.8405, 0.4872, 0.915], ["O", 0.4582, 0.6339, 0.7093], ["Ga", 0.8533, 0.3517, 0.9421], ["O", 0.6824, 0.5159, 0.7106], ["Y", 0.8466, 0.0119, 0.739], ["Ga", 0.0094, 0.3582, 0.6783], ["Ga", 0.9954, 0.068, 0.8569], ["O", 0.4014, 0.9166, 0.91], ["O", 0.0185, 0.5153, 0.6536], ["Ga", 0.2858, 0.5501, 0.8391], ["O", 0.0951, 0.7798, 0.8001], ["O", 0.8244, 0.1788, 0.9627], ["O", 0.5459, 0.6199, 0.7624], ["O", 0.0132, 0.013, 0.6525], ["O", 0.0156, 0.2114, 0.7088], ["O", 0.2943, 0.3808, 0.8438], ["O", 0.7762, 0.8167, 0.7125], ["Ga", 0.6215, 0.5404, 0.789], ["Ga", 0.9792, 0.6612, 0.9351], ["O", 0.3925, 0.3303, 0.7038], ["Y", 0.5271, 0.8189, 0.6823], ["Y", 0.9377, 0.8203, 0.6812], ["O", 0.977, 0.3366, 0.9129], ["O", 0.8084, 0.5875, 0.7787]]}, "structure_after_r2scan": {"lattice_angstrom": [[9.228, 5.328, 0.0], [-9.228, 5.328, 0.0], [0.0, 0.0, 44.506]], "sites_fractional": [["Si", 0.0008, 0.5031, 0.6156], ["Si", 0.165, 0.8325, 0.6162], ["Si", 0.0021, 0.0046, 0.6161], ["Si", 0.1669, 0.3378, 0.6145], ["Si", 0.3317, 0.6679, 0.6153], ["Si", 0.3341, 0.1631, 0.6159], ["Si", 0.5005, 0.5025, 0.6154], ["Si", 0.6722, 0.836, 0.6155], ["Si", 0.4996, 0.9988, 0.6164], ["Si", 0.6636, 0.3338, 0.6168], ["Si", 0.8292, 0.6628, 0.6152], ["Si", 0.8374, 0.1731, 0.6163], ["C", 0.1656, 0.6683, 0.6014], ["C", 0.333, 0.9975, 0.6019], ["C", 0.1697, 0.1698, 0.6021], ["C", 0.3339, 0.5026, 0.6015], ["C", 0.5015, 0.8342, 0.6022], ["C", 0.4988, 0.3329, 0.602], ["C", 0.6667, 0.6674, 0.6008], ["C", 0.8368, 0.0059, 0.602], ["C", 0.6664, 0.1675, 0.6031], ["C", 0.8318, 0.4973, 0.602], ["C", 0.9992, 0.8343, 0.6025], ["C", 0.0007, 0.337, 0.6011], ["Si", 0.1662, 0.667, 0.5591], ["Si", 0.3331, 0.9991, 0.5593], ["Si", 0.1674, 0.1672, 0.5594], ["Si", 0.3336, 0.5006, 0.5591], ["Si", 0.5002, 0.8334, 0.5595], ["Si", 0.4998, 0.3331, 0.5594], ["Si", 0.6665, 0.6667, 0.559], ["Si", 0.8341, 0.0013, 0.5594], ["Si", 0.6666, 0.1667, 0.5598], ["Si", 0.8327, 0.4989, 0.5594], ["Si", 0.9998, 0.8335, 0.5596], ["Si", 0.9998, 0.3339, 0.559], ["C", 0.1667, 0.5, 0.5452], ["C", 0.3333, 0.8333, 0.5452], ["C", 0.1667, 1.0, 0.5452], ["C", 0.3333, 0.3333, 0.5452], ["C", 0.5, 0.6667, 0.5452], ["C", 0.5, 0.1667, 0.5452], ["C", 0.6667, 0.5, 0.5452], ["C", 0.8333, 0.8333, 0.5452], ["C", 0.6667, 1.0, 0.5452], ["C", 0.8333, 0.3333, 0.5452], ["C", 0.0, 0.6667, 0.5452], ["C", 0.0, 0.1667, 0.5452], ["Si", 0.1667, 0.5, 0.5026], ["Si", 0.3333, 0.8333, 0.5026], ["Si", 0.1667, 1.0, 0.5026], ["Si", 0.3333, 0.3333, 0.5026], ["Si", 0.5, 0.6667, 0.5026], ["Si", 0.5, 0.1667, 0.5026], ["Si", 0.6667, 0.5, 0.5026], ["Si", 0.8333, 0.8333, 0.5026], ["Si", 0.6667, 1.0, 0.5026], ["Si", 0.8333, 0.3333, 0.5026], ["Si", 0.0, 0.6667, 0.5026], ["Si", 0.0, 0.1667, 0.5026], ["C", 0.1667, 0.6667, 0.4884], ["C", 0.3333, 0.0, 0.4884], ["C", 0.1667, 0.1667, 0.4884], ["C", 0.3333, 0.5, 0.4884], ["C", 0.5, 0.8333, 0.4884], ["C", 0.5, 0.3333, 0.4884], ["C", 0.6667, 0.6667, 0.4884], ["C", 0.8333, 0.0, 0.4884], ["C", 0.6667, 0.1667, 0.4884], ["C", 0.8333, 0.5, 0.4884], ["C", 0.0, 0.8333, 0.4884], ["C", 0.0, 0.3333, 0.4884], ["Si", 0.1667, 0.6667, 0.446], ["Si", 0.3333, 0.0, 0.446], ["Si", 0.1667, 0.1667, 0.446], ["Si", 0.3333, 0.5, 0.446], ["Si", 0.5, 0.8333, 0.446], ["Si", 0.5, 0.3333, 0.446], ["Si", 0.6667, 0.6667, 0.446], ["Si", 0.8333, 0.0, 0.446], ["Si", 0.6667, 0.1667, 0.446], ["Si", 0.8333, 0.5, 0.446], ["Si", 0.0, 0.8333, 0.446], ["Si", 0.0, 0.3333, 0.446], ["C", 1.0, 0.5, 0.432], ["C", 0.1667, 0.8333, 0.432], ["C", 0.0, 0.0, 0.432], ["C", 0.1667, 0.3333, 0.432], ["C", 0.3333, 0.6667, 0.432], ["C", 0.3333, 0.1667, 0.432], ["C", 0.5, 0.5, 0.432], ["C", 0.6667, 0.8333, 0.432], ["C", 0.5, 1.0, 0.432], ["C", 0.6667, 0.3333, 0.432], ["C", 0.8333, 0.6667, 0.432], ["C", 0.8333, 0.1667, 0.432], ["Si", 1.0, 0.5, 0.3895], ["Si", 0.1667, 0.8333, 0.3895], ["Si", 0.0, 0.0, 0.3895], ["Si", 0.1667, 0.3333, 0.3895], ["Si", 0.3333, 0.6667, 0.3895], ["Si", 0.3333, 0.1667, 0.3895], ["Si", 0.5, 0.5, 0.3895], ["Si", 0.6667, 0.8333, 0.3895], ["Si", 0.5, 1.0, 0.3895], ["Si", 0.6667, 0.3333, 0.3895], ["Si", 0.8333, 0.6667, 0.3895], ["Si", 0.8333, 0.1667, 0.3895], ["C", 0.1667, 0.6667, 0.3753], ["C", 0.3333, 0.0, 0.3753], ["C", 0.1667, 0.1667, 0.3753], ["C", 0.3333, 0.5, 0.3753], ["C", 0.5, 0.8333, 0.3753], ["C", 0.5, 0.3333, 0.3753], ["C", 0.6667, 0.6667, 0.3753], ["C", 0.8333, 0.0, 0.3753], ["C", 0.6667, 0.1667, 0.3753], ["C", 0.8333, 0.5, 0.3753], ["C", 0.0, 0.8333, 0.3753], ["C", 0.0, 0.3333, 0.3753], ["H", 0.1667, 0.6667, 0.3512], ["H", 0.3333, 0.0, 0.3512], ["H", 0.1667, 0.1667, 0.3512], ["H", 0.3333, 0.5, 0.3512], ["H", 0.5, 0.8333, 0.3512], ["H", 0.5, 0.3333, 0.3512], ["H", 0.6667, 0.6667, 0.3512], ["H", 0.8333, 0.0, 0.3512], ["H", 0.6667, 0.1667, 0.3512], ["H", 0.8333, 0.5, 0.3512], ["H", 0.0, 0.8333, 0.3512], ["H", 0.0, 0.3333, 0.3512], ["Si", 0.9985, 0.5004, 0.001], ["Si", 0.1656, 0.8334, 0.0007], ["Si", 0.9986, 0.9999, 0.9991], ["Si", 0.1645, 0.3335, 0.999], ["Si", 0.336, 0.6635, 0.0015], ["Si", 0.3334, 0.1661, 0.9981], ["Si", 0.5022, 0.495, 0.9998], ["Si", 0.6636, 0.8312, 0.9991], ["Si", 0.4966, 0.9949, 0.0004], ["Si", 0.6668, 0.3289, 0.0013], ["Si", 0.8329, 0.6655, 0.9993], ["Si", 0.8298, 0.164, 0.0002], ["C", 0.1675, 0.6661, 0.0137], ["C", 0.3321, 0.9994, 0.0137], ["C", 0.1667, 0.1672, 0.013], ["C", 0.3346, 0.4968, 0.0138], ["C", 0.4992, 0.8313, 0.015], ["C", 0.4999, 0.3295, 0.0139], ["C", 0.6664, 0.6656, 0.0133], ["C", 0.8315, 0.9983, 0.0133], ["C", 0.6637, 0.1617, 0.0146], ["C", 0.8323, 0.4991, 0.0145], ["C", 0.9993, 0.8326, 0.0137], ["C", 0.9974, 0.3324, 0.0138], ["Si", 0.1667, 0.6667, 0.0566], ["Si", 0.333, 0.0003, 0.0563], ["Si", 0.1669, 0.1669, 0.0558], ["Si", 0.3338, 0.4992, 0.0564], ["Si", 0.5002, 0.8331, 0.0568], ["Si", 0.4995, 0.3323, 0.0564], ["Si", 0.6667, 0.6666, 0.0561], ["Si", 0.8329, 0.9996, 0.0561], ["Si", 0.6658, 0.1653, 0.0568], ["Si", 0.833, 0.4999, 0.0567], ["Si", 0.9999, 0.8334, 0.0563], ["Si", 0.9992, 0.3328, 0.0564], ["C", 0.1667, 0.5, 0.0706], ["C", 0.3333, 0.8333, 0.0706], ["C", 0.1667, 1.0, 0.0706], ["C", 0.3333, 0.3333, 0.0706], ["C", 0.5, 0.6667, 0.0706], ["C", 0.5, 0.1667, 0.0706], ["C", 0.6667, 0.5, 0.0706], ["C", 0.8333, 0.8333, 0.0706], ["C", 0.6667, 1.0, 0.0706], ["C", 0.8333, 0.3333, 0.0706], ["C", 0.0, 0.6667, 0.0706], ["C", 0.0, 0.1667, 0.0706], ["Si", 0.1667, 0.5, 0.1131], ["Si", 0.3333, 0.8333, 0.1131], ["Si", 0.1667, 1.0, 0.1131], ["Si", 0.3333, 0.3333, 0.1131], ["Si", 0.5, 0.6667, 0.1131], ["Si", 0.5, 0.1667, 0.1131], ["Si", 0.6667, 0.5, 0.1131], ["Si", 0.8333, 0.8333, 0.1131], ["Si", 0.6667, 1.0, 0.1131], ["Si", 0.8333, 0.3333, 0.1131], ["Si", 0.0, 0.6667, 0.1131], ["Si", 0.0, 0.1667, 0.1131], ["C", 0.1667, 0.6667, 0.1273], ["C", 0.3333, 0.0, 0.1273], ["C", 0.1667, 0.1667, 0.1273], ["C", 0.3333, 0.5, 0.1273], ["C", 0.5, 0.8333, 0.1273], ["C", 0.5, 0.3333, 0.1273], ["C", 0.6667, 0.6667, 0.1273], ["C", 0.8333, 0.0, 0.1273], ["C", 0.6667, 0.1667, 0.1273], ["C", 0.8333, 0.5, 0.1273], ["C", 0.0, 0.8333, 0.1273], ["C", 0.0, 0.3333, 0.1273], ["Si", 0.1667, 0.6667, 0.1697], ["Si", 0.3333, 0.0, 0.1697], ["Si", 0.1667, 0.1667, 0.1697], ["Si", 0.3333, 0.5, 0.1697], ["Si", 0.5, 0.8333, 0.1697], ["Si", 0.5, 0.3333, 0.1697], ["Si", 0.6667, 0.6667, 0.1697], ["Si", 0.8333, 0.0, 0.1697], ["Si", 0.6667, 0.1667, 0.1697], ["Si", 0.8333, 0.5, 0.1697], ["Si", 0.0, 0.8333, 0.1697], ["Si", 0.0, 0.3333, 0.1697], ["C", 1.0, 0.5, 0.1837], ["C", 0.1667, 0.8333, 0.1837], ["C", 0.0, 0.0, 0.1837], ["C", 0.1667, 0.3333, 0.1837], ["C", 0.3333, 0.6667, 0.1837], ["C", 0.3333, 0.1667, 0.1837], ["C", 0.5, 0.5, 0.1837], ["C", 0.6667, 0.8333, 0.1837], ["C", 0.5, 1.0, 0.1837], ["C", 0.6667, 0.3333, 0.1837], ["C", 0.8333, 0.6667, 0.1837], ["C", 0.8333, 0.1667, 0.1837], ["Si", 1.0, 0.5, 0.2263], ["Si", 0.1667, 0.8333, 0.2263], ["Si", 0.0, 0.0, 0.2263], ["Si", 0.1667, 0.3333, 0.2263], ["Si", 0.3333, 0.6667, 0.2263], ["Si", 0.3333, 0.1667, 0.2263], ["Si", 0.5, 0.5, 0.2263], ["Si", 0.6667, 0.8333, 0.2263], ["Si", 0.5, 1.0, 0.2263], ["Si", 0.6667, 0.3333, 0.2263], ["Si", 0.8333, 0.6667, 0.2263], ["Si", 0.8333, 0.1667, 0.2263], ["C", 0.1667, 0.6667, 0.2405], ["C", 0.3333, 0.0, 0.2405], ["C", 0.1667, 0.1667, 0.2405], ["C", 0.3333, 0.5, 0.2405], ["C", 0.5, 0.8333, 0.2405], ["C", 0.5, 0.3333, 0.2405], ["C", 0.6667, 0.6667, 0.2405], ["C", 0.8333, 0.0, 0.2405], ["C", 0.6667, 0.1667, 0.2405], ["C", 0.8333, 0.5, 0.2405], ["C", 0.0, 0.8333, 0.2405], ["C", 0.0, 0.3333, 0.2405], ["H", 0.1667, 0.6667, 0.2645], ["H", 0.3333, 0.0, 0.2645], ["H", 0.1667, 0.1667, 0.2645], ["H", 0.3333, 0.5, 0.2645], ["H", 0.5, 0.8333, 0.2645], ["H", 0.5, 0.3333, 0.2645], ["H", 0.6667, 0.6667, 0.2645], ["H", 0.8333, 0.0, 0.2645], ["H", 0.6667, 0.1667, 0.2645], ["H", 0.8333, 0.5, 0.2645], ["H", 0.0, 0.8333, 0.2645], ["H", 0.0, 0.3333, 0.2645], ["O", 0.1588, 0.3423, 0.963], ["O", 0.4175, 0.7903, 0.7626], ["Y", 0.6425, 0.6972, 0.8664], ["Ga", 0.5592, 0.4114, 0.6772], ["O", 0.4317, 0.0825, 0.8277], ["O", 0.1317, 0.5053, 0.7035], ["Y", 0.6747, 0.1694, 0.6863], ["Y", 0.2972, 0.5543, 0.7468], ["Y", 0.1496, 0.0192, 0.9318], ["Ga", 0.3304, 0.9929, 0.6803], ["Ga", 0.2666, 0.2798, 0.8823], ["O", 0.9926, 0.0491, 0.8183], ["Y", 0.913, 0.8198, 0.8005], ["O", 0.5895, 0.0842, 0.7754], ["O", 0.3712, 0.1931, 0.8971], ["O", 0.6485, 0.829, 0.9625], ["O", 0.6755, 0.3203, 0.9645], ["O", 0.5881, 0.5362, 0.8995], ["O", 0.1684, 0.8319, 0.9624], ["O", 0.9995, 0.9991, 0.9628], ["O", 0.6406, 0.8258, 0.902], ["Ga", 0.3126, 0.8041, 0.9458], ["O", 0.3313, 0.1446, 0.6529], ["O", 0.3027, 0.9741, 0.7599], ["Ga", 0.288, 0.72, 0.8843], ["Ga", 0.5374, 0.7386, 0.7928], ["Ga", 0.5775, 0.2085, 0.8028], ["O", 0.1828, 0.6202, 0.9174], ["O", 0.7353, 0.8775, 0.7811], ["O", 0.6427, 0.1769, 0.8991], ["O", 0.0452, 0.4818, 0.7621], ["O", 0.0029, 0.9269, 0.7573], ["O", 0.5107, 0.4852, 0.963], ["Ga", 0.9771, 0.3125, 0.7394], ["Y", 0.4372, 0.056, 0.8755], ["Ga", 0.132, 0.8872, 0.7384], ["O", 0.4986, 0.5024, 0.6518], ["O", 0.3236, 0.6729, 0.652], ["O", 0.2263, 0.822, 0.8602], ["Y", 0.1275, 0.2632, 0.8], ["Y", 0.1885, 0.2006, 0.682], ["Ga", 0.0198, 0.7449, 0.8689], ["O", 0.3365, 0.5765, 0.7997], ["O", 0.6861, 0.8432, 0.6515], ["O", 0.9316, 0.5585, 0.8557], ["O", 0.6389, 0.6444, 0.8178], ["O", 0.7553, 0.2877, 0.8219], ["O", 0.8221, 0.648, 0.6512], ["Y", 0.9664, 0.5169, 0.8087], ["Y", 0.8496, 0.3264, 0.8733], ["O", 0.4965, 0.998, 0.6542], ["O", 0.5184, 0.3214, 0.7832], ["Y", 0.3728, 0.2139, 0.7438], ["O", 0.1566, 0.3408, 0.6514], ["O", 0.829, 0.1, 0.8583], ["O", 0.9001, 0.8244, 0.8558], ["O", 0.8492, 0.2005, 0.6536], ["Y", 0.5549, 0.3524, 0.9281], ["Y", 0.8771, 0.5289, 0.7346], ["O", 0.9199, 0.1828, 0.7715], ["Ga", 0.1771, 0.6685, 0.6785], ["O", 0.9926, 0.5043, 0.9632], ["O", 0.5379, 0.8689, 0.8217], ["O", 0.6381, 0.982, 0.7164], ["Y", 0.7506, 0.0616, 0.8102], ["Y", 0.331, 0.8692, 0.8039], ["Ga", 0.4805, 0.9686, 0.7411], ["O", 0.8356, 0.6634, 0.9628], ["O", 0.6486, 0.3272, 0.6547], ["O", 0.2925, 0.4231, 0.9085], ["Y", 0.66, 0.0001, 0.9291], ["Y", 0.5046, 0.636, 0.9318], ["O", 0.8354, 0.325, 0.7163], ["O", 0.4844, 0.9748, 0.9632], ["O", 0.3235, 0.8291, 0.7007], ["O", 0.0358, 0.788, 0.9094], ["Ga", 0.1448, 0.4284, 0.929], ["O", 0.1837, 0.0139, 0.7052], ["O", 0.338, 0.165, 0.9611], ["O", 0.1638, 0.8276, 0.6544], ["O", 0.3864, 0.6443, 0.8655], ["O", 0.031, 0.7244, 0.714], ["O", 0.3424, 0.6644, 0.9641], ["O", 0.2377, 0.3147, 0.7571], ["O", 0.0771, 0.4102, 0.8311], ["Ga", 0.6142, 0.6258, 0.7229], ["O", 0.0935, 0.1032, 0.8887], ["O", 0.4753, 0.1119, 0.7121], ["O", 0.8157, 0.4601, 0.9158], ["O", 0.4492, 0.6165, 0.7095], ["Ga", 0.8432, 0.3369, 0.9432], ["O", 0.6832, 0.5049, 0.7103], ["Y", 0.8373, 0.9874, 0.7396], ["Ga", 0.0161, 0.3546, 0.6756], ["Ga", 0.9548, 0.0293, 0.8599], ["O", 0.4087, 0.8819, 0.9091], ["O", 0.014, 0.5101, 0.6532], ["Ga", 0.2782, 0.5073, 0.8381], ["O", 0.0866, 0.7556, 0.8032], ["O", 0.8159, 0.1659, 0.9629], ["O", 0.5427, 0.5911, 0.7617], ["O", 0.0148, 0.0136, 0.6529], ["O", 0.0034, 0.2087, 0.7077], ["O", 0.2839, 0.3351, 0.8426], ["O", 0.769, 0.7989, 0.7113], ["Ga", 0.62, 0.5164, 0.7886], ["Ga", 0.9444, 0.6329, 0.9358], ["O", 0.4005, 0.3231, 0.7024], ["Y", 0.5172, 0.8001, 0.6819], ["Y", 0.9365, 0.8174, 0.68], ["O", 0.9616, 0.3145, 0.9133], ["O", 0.8112, 0.5712, 0.7795]]}, "definitions": "The barrier for holes is the channel's valence edge less the insulator's, and that for electrons is the insulator's conduction edge less the channel's. By our own rule, the glass's valence edge passes over one filled level for every 20 anions, which in oxides usually puts it 0.2 to 0.7 eV under the highest, and with nitrogen can put it further. Its conduction edge passes over up to as many empty levels that are spread over fewer than ten atoms.", "run_times": ["r²SCAN and HSE06 on the channel's crystal (8 atoms): 8 s on 16 vCPUs (Intel Xeon).", "melt, quench and vibrations of the glass with PET-MAD, 6 runs (110 atoms): 2,255 to 2,352 s each on 4 vCPUs (AMD EPYC).", "r²SCAN relaxation of the glass in the DFT code, 6 runs (110 atoms): 158 to 882 s each on 16 vCPUs (AMD EPYC, Intel Xeon).", "levels of the glass in the DFT code, once with HSE06 and twice with dielectric-dependent PBE0, 6 runs (110 atoms): 280 to 1,529 s each on 16 vCPUs (AMD EPYC, Intel Xeon).", "melt and quench of the insulator on the channel with PET-MAD, 10 runs (280 atoms): 622 to 1,478 s each on 16 vCPUs (AMD EPYC, Intel Xeon).", "r²SCAN relaxation of the stack in the DFT code, 10 runs (376 atoms): 293 to 908 s each on 16 vCPUs (AMD EPYC, Intel Xeon)."]}